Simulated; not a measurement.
{"material": "amorphous SiO₂/largely crystalline HfO₂ with an oxide layer of 75% Te and 25% La", "family": "dipole layers between amorphous silica and largely crystalline hafnia", "design": {"dopant": "Te", "codopant": "La", "share": 25}, "added_cations_1e14_per_cm2": {"La": 1.81, "Te": 5.44}, "method": "Learned potentials made this structure. NEP89 quenched the two films, and PET-MAD relaxed them, and then, with every mass set to 25 u, melted the middle of the stack at 5000 K, held it at 3200 K for 4.5 ps, cooled it to 1400 K in 9 ps and then to 100 K, and relaxed it. r²SCAN at 500 eV (PAW, Γ point, dipole correction) then relaxed it for up to 12 steps, towards 0.12 eV/Å. Atoms tagged 0 stayed where the potentials put them, and those tagged 2 moved as one body. The undoped stacks' and crystalline oxides' values were calculated beforehand in the DFT code, with the same PAW files. A threshold shift is the vacuum step of a blank, which is the same stack with a layer of HfO₂, less this stack's.", "check_against_measurements": "This method missed its check: for six elements, differences between mean shifts were 0.32 V off, where 0.25 was allowed and predicting no change gives 0.44. That supports a large change's direction, and not its size. The other quantities are unchecked. No measured shift was compared for Te.", "limits": "There is no silicon channel, gate metal or fixed charge, and the layer was put at the interface by hand. The potentials have no explicit long-range electrostatics. PET-MAD's energies favour large dipoles more than r²SCAN's do, so it probably exaggerates differences between layers. The slab's free faces can set its gap. The melt's height is fixed by an assumed volume for each oxide, which the added thickness mostly repeats.", "note": "This is one small glass. Its step scatters from glass to glass by 0.6 to 1.2 V, depending on the layer, so only the mean of many is a prediction. A state's shares are as the DFT code divides it among the atoms, and another division would give other shares.", "zero_of_the_shifts": "The blank only adds HfO₂ to HfO₂, which should shift nothing, yet its vacuum step lies 0.26 ± 0.05 V from that of the stack with no layer, for an unknown cause. So the zero of these shifts is unsure by about that much, and those from the blank were mostly more negative than the measured ones.", "threshold_shift_of_all_cells_V": {"mean": -0.716, "standard_error": 0.081, "cells": 128, "mean_from_the_stack_with_no_layer": -0.451}, "r2SCAN": {"vacuum_step_hafnia_less_silica_eV": -1.52, "slab_gap_eV": 3.056, "highest_filled_state_shares": {"Si": 0.01, "O": 0.7, "Hf": 0.01, "Te": 0.26, "La": 0.02}, "lowest_empty_state_shares": {"Si": 0.0, "O": 0.42, "Hf": 0.1, "Te": 0.47, "La": 0.01}, "threshold_shift_V": 0.253, "largest_force_left_eV_per_angstrom": 0.201, "dopants": {"La": {"effective_coordination_number": 5.14, "oxygen_bond_angstrom": 2.429, "share_of_its_oxygens_on_Si": 0.18, "share_of_its_oxygens_on_Hf": 0.64}, "Te": {"effective_coordination_number": 3.68, "oxygen_bond_angstrom": 1.963, "share_of_its_oxygens_on_Si": 0.23, "share_of_its_oxygens_on_Hf": 0.59}}, "Si_O_Si_bridges": 44, "oxygens_on_one_Si": 8, "O_O_bonds": 0}, "structure_from_the_learned_potentials": {"cell_angstrom": [10.5, 10.5, 30.0], "elements": "Si O Si O O O O O O Si O O Si O O O Si O O O Si O O O Si O O O O O Si O Si Si Si Si Si Si O O O O O Si Si O O O Si O O Si O Si Si O O Si O Si O O O O Si O O O O O Si O O O O Hf O O O O Hf O O Hf O Hf Hf O O O O O Hf O Hf O Hf O Hf Hf Hf O Hf O Hf O Hf O Hf O O Hf O O Hf O Hf O O O O O O Hf Hf Hf Hf O O O O Hf O O O O O O O O O Hf O O O Te La Te O O O Te Te O O O O Te La O O O O O O Te O", "tags": "11010110011110111000000011111010111100011100100100101001100110111001000112222112122212121111211211121212221122211211221112111221122222221111221211111111111111111111111", "positions_angstrom": [[7.481, 2.637, 13.863], [1.576, 5.606, 15.246], [9.562, 9.841, 6.575], [0.248, 8.805, 12.159], [8.583, 8.67, 5.967], [9.24, 4.081, 10.729], [0.642, 1.597, 16.718], [3.155, 3.699, 8.13], [9.185, 4.072, 5.87], [3.86, 5.708, 11.643], [1.73, 0.16, 9.772], [10.349, 1.544, 11.238], [7.57, 7.921, 9.832], [2.905, 9.26, 7.862], [3.717, 8.822, 10.133], [5.971, 3.334, 10.105], [2.368, 9.238, 9.388], [1.441, 1.63, 7.565], [7.373, 2.01, 6.049], [2.531, 6.176, 7.58], [7.741, 3.559, 6.501], [5.068, 5.57, 7.859], [2.299, 7.861, 5.639], [6.284, 1.317, 8.321], [1.372, 1.368, 10.764], [1.593, 2.747, 9.9], [9.009, 8.619, 10.177], [4.863, 4.486, 12.06], [8.813, 2.719, 12.895], [8.574, 0.166, 7.592], [3.757, 0.799, 12.483], [7.752, 3.458, 8.156], [4.833, 8.622, 11.257], [7.007, 2.483, 9.222], [5.393, 3.039, 11.592], [9.101, 2.55, 11.306], [7.122, 0.737, 7.064], [2.515, 6.272, 5.962], [0.587, 4.054, 7.585], [4.526, 9.849, 12.302], [4.307, 1.867, 11.384], [3.489, 5.57, 10.035], [2.121, 0.061, 5.661], [1.067, 1.28, 5.996], [0.103, 8.78, 13.77], [4.037, 5.784, 5.485], [10.129, 0.573, 5.662], [1.179, 8.195, 9.74], [3.575, 5.255, 8.414], [0.416, 9.106, 7.086], [7.784, 1.635, 15.073], [7.108, 8.424, 6.666], [10.277, 6.459, 10.972], [5.492, 5.781, 6.299], [1.964, 9.177, 6.536], [6.342, 8.651, 10.623], [4.623, 7.142, 11.892], [1.657, 3.068, 8.302], [7.347, 8.009, 8.225], [8.901, 5.603, 11.191], [7.722, 6.357, 10.344], [6.373, 9.893, 6.506], [4.232, 6.291, 15.552], [2.704, 5.588, 12.793], [10.432, 8.059, 10.747], [0.985, 2.749, 5.287], [1.237, 5.369, 5.414], [8.02, 1.847, 10.317], [6.233, 7.219, 6.033], [6.572, 4.59, 5.973], [0.334, 4.105, 5.984], [9.694, 9.855, 14.474], [0.628, 7.218, 20.996], [2.331, 8.374, 22.892], [0.568, 3.441, 24.707], [4.08, 7.261, 23.179], [5.825, 5.854, 22.693], [2.812, 9.593, 16.875], [3.286, 4.352, 16.968], [7.584, 0.634, 24.644], [5.794, 0.704, 20.404], [4.076, 3.445, 24.706], [0.574, 0.632, 24.65], [4.073, 2.01, 23.181], [5.36, 9.13, 19.872], [0.58, 7.258, 23.186], [9.482, 5.743, 20.535], [7.571, 3.444, 24.703], [0.661, 4.844, 19.904], [9.744, 9.87, 19.179], [9.35, 7.029, 19.065], [1.806, 3.115, 14.93], [9.322, 4.594, 24.28], [9.549, 4.925, 15.441], [5.688, 5.415, 20.62], [2.318, 0.597, 22.695], [9.215, 0.777, 20.479], [1.945, 9.726, 19.821], [7.452, 3.156, 19.076], [2.322, 4.593, 24.28], [2.344, 1.131, 20.425], [5.823, 3.125, 22.885], [0.404, 8.325, 19.127], [4.072, 5.885, 24.647], [0.57, 2.007, 23.178], [4.086, 8.693, 24.707], [7.625, 4.867, 16.172], [4.107, 6.801, 21.128], [5.825, 4.595, 24.274], [7.579, 8.694, 24.705], [5.83, 8.377, 22.884], [4.698, 5.799, 17.508], [9.088, 1.951, 18.891], [9.323, 5.854, 22.7], [4.235, 2.749, 18.248], [2.382, 2.623, 19.063], [9.333, 9.846, 24.276], [9.333, 8.375, 22.892], [4.126, 1.688, 21.173], [3.896, 1.266, 14.017], [7.535, 9.939, 20.598], [0.584, 8.69, 24.713], [7.474, 7.167, 21.04], [3.608, 9.181, 18.708], [2.365, 6.018, 20.422], [7.575, 2.01, 23.174], [5.832, 9.843, 24.276], [7.796, 4.66, 20.444], [3.981, 0.606, 19.038], [5.827, 0.601, 22.693], [7.571, 5.886, 24.652], [7.579, 7.26, 23.18], [4.076, 0.634, 24.649], [2.321, 3.122, 22.895], [9.328, 0.6, 22.689], [2.316, 5.849, 22.697], [2.363, 7.389, 18.845], [7.132, 9.414, 16.74], [5.958, 4.193, 17.386], [8.639, 4.17, 17.733], [0.574, 5.882, 24.657], [2.331, 9.843, 24.281], [7.496, 1.899, 20.979], [9.322, 3.128, 22.887], [2.157, 0.929, 12.129], [7.15, 8.296, 19.515], [9.09, 0.384, 16.44], [1.961, 8.04, 16.109], [5.54, 3.556, 19.943], [1.651, 8.898, 14.424], [10.16, 7.264, 14.262], [2.332, 1.315, 15.367], [10.395, 5.416, 13.835], [6.056, 6.507, 19.017], [6.196, 1.595, 18.593], [0.497, 1.66, 21.039], [4.825, 8.011, 17.377], [3.218, 4.73, 14.764], [0.659, 3.656, 17.538], [3.699, 1.772, 16.59], [3.801, 5.108, 19.289], [6.82, 6.695, 16.294], [0.362, 8.467, 17.05], [8.652, 5.64, 12.8], [7.018, 4.037, 14.549], [5.952, 8.334, 15.839], [6.347, 2.382, 12.716]]}, "structure_after_r2SCAN": {"cell_angstrom": [10.5, 10.5, 30.0], "elements": "Si O Si O O O O O O Si O O Si O O O Si O O O Si O O O Si O O O O O Si O Si Si Si Si Si Si O O O O O Si Si O O O Si O O Si O Si Si O O Si O Si O O O O Si O O O O O Si O O O O Hf O O O O Hf O O Hf O Hf Hf O O O O O Hf O Hf O Hf O Hf Hf Hf O Hf O Hf O Hf O Hf O O Hf O O Hf O Hf O O O O O O Hf Hf Hf Hf O O O O Hf O O O O O O O O O Hf O O O Te La Te O O O Te Te O O O O Te La O O O O O O Te O", "tags": "11010110011110111000000011111010111100011100100100101001100110111001000112222112122212121111211211121212221122211211221112111221122222221111221211111111111111111111111", "positions_angstrom": [[7.422, 2.921, 13.832], [1.543, 5.651, 15.132], [9.562, 9.841, 6.575], [0.277, 8.745, 12.019], [8.583, 8.67, 5.967], [9.186, 4.087, 10.687], [0.428, 2.029, 16.303], [3.155, 3.699, 8.13], [9.185, 4.072, 5.87], [3.856, 5.825, 11.563], [1.554, 0.12, 9.715], [10.334, 1.588, 11.286], [7.598, 7.941, 9.809], [2.905, 9.26, 7.862], [3.737, 9.018, 10.136], [5.947, 3.371, 10.072], [2.359, 9.269, 9.375], [1.441, 1.63, 7.565], [7.373, 2.01, 6.049], [2.531, 6.176, 7.58], [7.741, 3.559, 6.501], [5.068, 5.57, 7.859], [2.299, 7.861, 5.639], [6.284, 1.317, 8.321], [1.322, 1.344, 10.734], [1.578, 2.73, 9.892], [9.067, 8.604, 10.068], [4.799, 4.576, 11.994], [8.772, 2.821, 12.888], [8.574, 0.166, 7.592], [3.774, 0.804, 12.44], [7.752, 3.458, 8.156], [4.891, 8.721, 11.199], [6.991, 2.494, 9.222], [5.343, 3.125, 11.557], [9.066, 2.578, 11.313], [7.122, 0.737, 7.064], [2.515, 6.272, 5.962], [0.587, 4.054, 7.585], [4.651, 9.914, 12.282], [4.286, 1.926, 11.378], [3.451, 5.639, 9.994], [2.121, 0.061, 5.661], [1.067, 1.28, 5.996], [0.007, 8.843, 13.598], [4.037, 5.784, 5.485], [10.129, 0.573, 5.662], [1.273, 8.112, 9.674], [3.575, 5.255, 8.414], [0.416, 9.106, 7.086], [7.638, 1.969, 15.083], [7.108, 8.424, 6.666], [10.295, 6.406, 10.802], [5.492, 5.781, 6.299], [1.964, 9.177, 6.536], [6.4, 8.727, 10.584], [4.658, 7.227, 11.782], [1.657, 3.068, 8.302], [7.347, 8.009, 8.225], [8.902, 5.621, 11.123], [7.703, 6.385, 10.323], [6.373, 9.893, 6.506], [4.02, 6.653, 15.328], [2.683, 5.785, 12.698], [10.477, 8.003, 10.615], [0.985, 2.749, 5.287], [1.237, 5.369, 5.414], [7.986, 1.852, 10.334], [6.233, 7.219, 6.033], [6.572, 4.59, 5.973], [0.334, 4.105, 5.984], [9.478, 9.905, 14.136], [0.29, 7.817, 20.684], [2.032, 9.028, 22.536], [0.269, 4.095, 24.351], [3.781, 7.914, 22.823], [5.526, 6.508, 22.337], [2.551, 9.883, 16.701], [3.408, 4.58, 16.736], [7.285, 1.288, 24.288], [5.534, 1.189, 20.128], [3.777, 4.099, 24.35], [0.275, 1.286, 24.294], [3.774, 2.664, 22.825], [5.169, 9.625, 19.589], [0.281, 7.912, 22.83], [9.121, 6.305, 20.171], [7.272, 4.098, 24.347], [0.353, 5.423, 19.652], [9.51, 10.581, 18.78], [8.98, 7.746, 18.836], [1.917, 3.28, 14.242], [9.023, 5.247, 23.924], [9.571, 4.974, 15.305], [5.359, 6.111, 20.269], [2.019, 1.251, 22.34], [8.918, 1.443, 20.112], [1.672, 10.215, 19.632], [7.13, 3.858, 18.738], [2.023, 5.246, 23.925], [2.081, 1.625, 20.157], [5.524, 3.779, 22.53], [0.1, 8.972, 18.889], [3.773, 6.538, 24.291], [0.271, 2.661, 22.822], [3.787, 9.347, 24.351], [7.638, 5.454, 15.907], [3.779, 7.552, 20.766], [5.526, 5.248, 23.919], [7.28, 9.347, 24.349], [5.531, 9.031, 22.528], [4.651, 6.147, 17.206], [8.807, 2.66, 18.541], [9.024, 6.507, 22.344], [3.95, 2.986, 17.919], [2.118, 3.072, 18.767], [9.034, 10.5, 23.92], [9.034, 9.029, 22.536], [3.877, 2.335, 20.796], [3.832, 1.178, 13.991], [7.336, 10.517, 20.258], [0.285, 9.344, 24.357], [7.168, 7.779, 20.705], [3.365, 9.519, 18.544], [2.022, 6.607, 20.102], [7.276, 2.663, 22.818], [5.534, 10.496, 23.92], [7.438, 5.22, 20.251], [3.703, 0.968, 18.828], [5.528, 1.255, 22.337], [7.272, 6.54, 24.297], [7.28, 7.914, 22.824], [3.777, 1.288, 24.293], [2.022, 3.775, 22.539], [9.029, 1.254, 22.333], [2.017, 6.503, 22.341], [1.91, 7.957, 18.547], [6.819, 9.88, 16.348], [6.102, 4.676, 16.998], [8.536, 5.113, 17.735], [0.275, 6.536, 24.302], [2.032, 10.497, 23.925], [7.18, 2.51, 20.64], [9.023, 3.782, 22.531], [2.183, 0.848, 12.027], [6.955, 8.873, 19.133], [9.001, 0.537, 16.09], [1.693, 8.329, 16.018], [5.17, 4.34, 19.384], [1.506, 9.113, 14.293], [10.173, 7.334, 14.22], [2.077, 1.569, 15.012], [10.468, 5.493, 13.733], [5.986, 7.012, 18.651], [5.886, 2.153, 18.382], [0.218, 2.263, 20.685], [4.594, 8.406, 17.13], [3.223, 4.948, 14.542], [0.238, 3.968, 17.444], [3.318, 2.0, 16.35], [3.49, 5.983, 18.921], [6.648, 7.187, 15.87], [0.06, 8.93, 16.804], [8.711, 5.754, 12.73], [7.046, 4.391, 14.399], [5.629, 8.771, 15.529], [6.291, 2.562, 12.72]]}, "run_times": ["melt and quench of 2 cells with the learned potential PET-MAD, 64 runs (167 atoms): 2,096 to 5,328 s each on 4 vCPUs (AMD EPYC, Intel Xeon).", "r²SCAN relaxation, 128 runs (167 atoms): 142 to 1,165 s each on 16 vCPUs (AMD EPYC, Intel Xeon).", "HSE06 single point, 4 runs (167 atoms): 651 to 1,505 s each on 16 vCPUs (AMD EPYC, Intel Xeon)."]}